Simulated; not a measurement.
{"formula": "YPtGe", "space_group": "P-6m2", "property": "relaxed structure and formation energy", "method": {"name": "r²SCAN", "program": "our DFT code", "known_error": "On alloys and other crystals with few anions or none in our tests, it missed measured formation enthalpies by 0.05 eV per atom and volumes by 1.5% on average. Its competing phases and elements may have used any of our builds. Put on one zero, their energies agreed within 0.13 meV per atom in nine of ten, but about one magnetic run in fifty ended in another state."}, "notes": ["The values with spin–orbit coupling rest on a further run, with no atom moved. All the others leave it out. In our tests on six compounds, our DFT code and VASP differed by 0.01 eV per atom on average in the coupling's effect on the formation energy.", "The hull is built from a list of measured and predicted phases of these elements, in the same method. Most of those were relaxed by a learned potential and then loosely by DFT, which in a few left the potential's cell as it was.", "In our tests the cohesive energies of 22 transition metals missed by 0.4 eV per atom on average, and a compound carries its elements' errors in proportion.", "The states at the Fermi level are averaged over about 0.1 eV.", "The formation energy is relative to hcp Y (ferromagnetic in r²SCAN, unlike the real metal; the moments lower that metal by about 40 meV per Y atom), fcc Pt and diamond Ge."], "caution": "Some of these results are doubtful; see the notes after them.", "values": {"formation_energy_eV_per_atom": -1.187, "energy_above_hull_meV_per_atom": 49, "cohesive_energy_eV_per_atom": 5.75, "band_gap_eV": 0.0, "states_at_fermi_level_per_eV_per_atom": 0.48, "unenhanced_sommerfeld_coefficient_mJ_per_K2_per_mol_of_atoms": 1.13, "density_g_per_cm3": 9.93, "volume_Å3_per_atom": 19.87, "magnetic_order": "none", "formation_energy_with_spin_orbit_eV_per_atom": -1.173, "band_gap_with_spin_orbit_eV": 0.0, "states_at_fermi_level_with_spin_orbit_per_eV_per_atom": 0.48, "dimensions_of_bonding": 3, "is_polar": false, "nearest_neighbours_Å": {"Pt–Ge": 2.52, "Y–Pt": 3.1}, "neighbours": {"Y": "6 Pt at 3.10 Å, 6 Ge at 3.10 Å and 2 Y at 3.62 Å", "Pt": "3 Ge at 2.52 Å and 6 Y at 3.10 Å", "Ge": "3 Pt at 2.52 Å and 6 Y at 3.10 Å"}, "shortest_distances_of_other_pairs_Å": {"Pt–Pt": 3.62, "Ge–Ge": 3.62}, "lowest_mixture_of_other_formulas": [{"formula": "Y3Pt2Ge3", "space_group": "Cmcm", "share_of_atoms": 0.667, "formation_energy_eV_per_atom": -1.174, "structure_is_from": "Alexandria"}, {"formula": "YPt2Ge", "space_group": "Pnma", "share_of_atoms": 0.333, "formation_energy_eV_per_atom": -1.101, "structure_is_by_analogy": true}], "energy_above_that_mixture_meV_per_atom": -38}, "structure": {"cell": {"a": 4.364, "c": 3.615}, "sites": [["Y", "1a", 0, 0, 0], ["Pt", "1d", "1/3", "2/3", 0.5], ["Ge", "1f", "2/3", "1/3", 0.5]], "relaxed_in": "r²SCAN", "before_relaxation": {"source": "a calculated one from the Materials Project", "space_group": "P-6m2", "cell": {"a": 4.415, "c": 3.569}, "sites": [["Y", "1a", 0, 0, 0], ["Pt", "1d", "1/3", "2/3", 0.5], ["Ge", "1f", "2/3", "1/3", 0.5]]}}, "notes_on_the_results": {"notes": ["DFT reaches this structure both by itself and after a learned potential has taken the relaxation's first steps. No distortion of lower symmetry was looked for, except any that an order of spins or orbitals brings, so the crystal may be unstable against one.", "The crystal lies 49 meV per atom above another structure of this formula, one built by analogy with a form of SmPtGe, in space group Pmmn. That structure has a formation energy of −1.237 eV per atom and 19.4 Å³ per atom, and is listed with 24 atoms in its primitive cell. On its own mesh of k-points, that structure's gap is zero in r²SCAN.", "Another structure of this formula, one from the Materials Project in space group Pnma, lies 45 meV per atom below the crystal.", "No lower state came from starting with parallel or opposed spins."]}, "run_times": {"relaxation_and_ground_state": ["The learned potential PET-MAD, first guess at the structure, which DFT may not use (3 atoms): 9 s on 4 vCPUs (Intel Xeon).", "Our DFT code, r²SCAN single point, 10 runs: from 6 s (3 atoms, 162 k-points, spin-polarised) to 38 s (6 atoms, 320 k-points, spin-polarised, light settings) on 4 vCPUs (Intel Xeon), summing to 2.6 min.", "Our DFT code, r²SCAN relaxation, 3 runs (3 atoms): from 10 s (288 k-points, 3 steps) to 46 s (4,050 k-points, 5 steps) on 4 vCPUs (Intel Xeon), summing to 71 s.", "Our DFT code, r²SCAN single point with band energies (3 atoms, 891 k-points, bands at 282 k-points): 14 s on 4 vCPUs (Intel Xeon).", "Our DFT code, r²SCAN single point with density of states (3 atoms, 2,704 k-points): 21 s on 4 vCPUs (Intel Xeon).", "Our DFT code, r²SCAN+SOC single point with density of states (3 atoms, 2,704 k-points): 8 s on 16 vCPUs (AMD EPYC).", "Together these used 20 vCPU-minutes."]}}